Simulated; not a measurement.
{"title": "Selective deposition: the packing of a layer of SiMe₃(NMe₂) [(dimethylamino)trimethylsilane] on amorphous Al₂O₃ with 7.2 F per nm²", "series": [{"series": "Selective deposition: a layer of SiMe₃(NMe₂) [(dimethylamino)trimethylsilane] on each surface", "what_changes": "the surface"}, {"series": "Selective deposition: a layer of each inhibitor on amorphous Al₂O₃ with 7.2 F per nm²", "what_changes": "the inhibitor"}], "layer": "a layer of whole SiMe₃(NMe₂) molecules", "equation": "SiMe₃(NMe₂) → SiMe₃(NMe₂)*", "notation": "A star marks what is bound to the surface.", "method": {"slab": "The slab was cut from a glass that the learned potential PET-MAD-S 1.6 quenched from the melt, and that r²SCAN+rVV10 relaxed to zero stress. Its lower part is held, and carries three split water molecules. That potential placed the water, and annealed the slab, and r²SCAN+rVV10 then chose among several forms. The top's F atoms took the places of the hydroxyls from four split water molecules. For this record DFT relaxed all but the 52 held atoms of the slab's 103 (Al₃₆H₆O₅₃F₈), in a periodic cell of 10.36 by 10.70 Å at 90° (1.11 nm²) that is 30 Å high.", "dft": "Plane-wave PAW DFT, with a cutoff of 570 eV (around which the plane waves fade out), the Γ point alone, Gaussian smearing of 0.01 eV and a dipole correction. Each gas is one molecule in a box, at the same cutoff. Structures were converged on r²SCAN+rVV10's own forces, nearly always to 0.04 eV/Å, and to 0.1 unless a doubt says otherwise, by our optimiser, in which a learned potential only chooses the next point. Each energy is then a single point with a search for lower electronic states, magnetic ones included. The values in HSE06-D3(BJ), optB88-vdW, rev-vdW-DF2 and ωB97M-V are such single points on r²SCAN+rVV10's structures, and not those methods' own minima or saddles.", "form": "Its form is the adsorbed molecule's, with no further reaction. Our rule on r²SCAN+rVV10's rates picked it as the likeliest to last, of the forms that were calculated.", "search": "Molecules were added one at a time, from 213 starts in all, which the potential PET-MAD (PET-MAD-S 1.6, learned from r²SCAN without spin), with D3(BJ) added, relaxed and ranked. The molecules could change their sites, and evenly spaced starts were tried too. The best were also annealed from 450 K with a second learned potential. At each listed coverage DFT took a few steps from the best few of each search, and relaxed the lowest. A lower packing may exist."}, "known_errors": ["This method's transition states missed our check against measurements: r²SCAN+rVV10 put 18 of 19, mostly of small molecules on silicon and metals, lower against the gas than experiments do, and was off by 0.38 eV on average (76% of their mean size, or 3.7 decades in a rate at 250 °C), and rev-vdW-DF2 by 0.30 eV (59%). A second check judged r²SCAN+rVV10's mean errors by pass marks that we fixed beforehand. Its measurements are mostly of small molecules, and its desorptions mostly of weakly bound ones, near 200 K. The 55 free-energy barriers to desorption from metals were 22% off, mostly too high, which passes, but is no better than guessing one value for all (rev-vdW-DF2 was 30% off, mostly too low, and misses). Without Au and Ag r²SCAN+rVV10's error is 32%, which would miss. The 31 on bare oxides and graphite were 18% off, which passes (rev-vdW-DF2 was 29% off, and misses). The 20 prefactors of desorption were 1.5 decades off, mostly too high, which only just passes, but is no better than guessing one value for all. The 16 free-energy barriers to a first reaction on metals were 26% off, mostly too low, which misses (rev-vdW-DF2 was 26% off, mostly too low, and misses). The 14 free-energy barriers to a layer's decomposition on metals were 51% off, mostly too high, which misses, and is no better than guessing one value for all (rev-vdW-DF2 was 50% off, and misses). The worst was four times too high, in a perfect layer that left its fragments no free site, and 3 more layers gave no value. The 10 chances that a precursor reacts at a collision were 4.2 decades off, too high in 8, which misses, and is no better than guessing one value for all (rev-vdW-DF2 was 4.0 decades off, too high in 8, and misses). About half of those references are our estimates from the dose that saturates a face, whereas the calculation is for its best site. The 12 chances that H₂ or CH₄ reacts at a collision with a metal were 1.6 decades off, too high in 12, which passes (rev-vdW-DF2 was 1.0 decades off, too high in 10, and passes). The 43 full layers' densities were 27% off, which misses. On metals the outcome was right for 42 of 43 molecules that react on heating, and 18 of 27 that leave whole, which misses. Another 5 of its slowest cases hadn't ended. No rate was checked for a precursor of Mo, Ru or Hf, on a native oxide, or for any precursor on a layer.", "Of 30 random early layers that were searched again, twice as hard and from another seed, 28 (nine on conductors) were compared in r²SCAN+rVV10, as the other two had since been given another form. The full layer's count changed in 10 (36%), by one molecule in seven and by two in three, so its density is rough. At the same coverage the mean energy of adding moved by 0.05 eV on average (4% of its mean size), either way. The first molecule's moved by over 0.1 eV in five, and by 0.69 eV (32%) at most.", "This is one patch of 1.1 nm² of one glass, whose sites differ from each other and from other patches'.", "Every molecule takes one form, that of the first on the clean face, and counts only if it lies about as close to the face as that. Later reactions, such as further bonds to the face or cross-links, are left out, as are the barriers to adding each molecule. The cell holds a whole number of molecules, so the density comes in steps of 0.90 per nm². A real layer has disorder and gaps that so small a cell can't show.", "Energies are electronic ones, extrapolated to no smearing, with no zero-point, thermal or entropy terms and no spin–orbit coupling. They hold for this slab and coverage, and the slab's size wasn't varied for this case.", "These are calculated steps on ideal slabs, and no forecast of whether or where a film grows, even where the methods agree. A rule that we built on such steps called 22 of 50 published cases of selective deposition rightly (44%), where always saying “no selectivity” gets 25.", "The fluorinated Al₂O₃ slab isn't in its lowest form. The values here count from the slab as it was prepared, unless they say otherwise."], "doubts": ["Some of these results are doubtful; see the notes after them."], "coverages": {"about": "An energy of adding is the equation's, for each molecule that was added since the row before, and is negative where that is favourable. Heights are those of each molecule's top atom above the clean face's four highest heavy atoms. The hidden share and the widest opening (a circle's diameter) are of the molecules' van der Waals spheres, seen from straight above. The spacing is the mean distance to the nearest molecule's foot. Charges are Bader's, for each molecule's largest fragment. All but the energies are r²SCAN+rVV10's.", "in_order": [{"molecules": 0, "per_nm2": 0.0, "dipole_e_Å": -1.35, "levels_from_the_vacuum_eV": {"highest_filled": -8.39, "lowest_empty": -3.87}}, {"molecules": 1, "per_nm2": 0.9, "is": "the full layer", "energy_of_adding_eV": {"r²SCAN+rVV10": -1.9, "rev-vdW-DF2": -1.76, "optB88-vdW": -2.03, "HSE06-D3(BJ)": -1.92, "ωB97M-V": -2.0}, "bonds_to_the_face": {"N–Al": {"for_each_molecule": 1.0, "mean_Å": 2.02}}, "heights_Å": [4.0], "spacing_Å": 10.4, "hidden_share": 0.39, "widest_opening_Å": 6.6, "charge_e": 0.07, "dipole_e_Å": -0.51, "levels_from_the_vacuum_eV": {"highest_filled": -7.12, "lowest_empty": -2.51}}, {"molecules": 2, "per_nm2": 1.8, "is": "one more than the full layer", "bonds_to_the_face": {"N–Al": {"for_each_molecule": 1.0, "mean_Å": 2.1}}, "heights_Å": [3.6, 3.9], "spacing_Å": 5.3, "hidden_share": 0.72, "widest_opening_Å": 3.2, "charge_e": 0.05, "dipole_e_Å": 0.07, "levels_from_the_vacuum_eV": {"highest_filled": -6.3, "lowest_empty": -1.59}}]}, "full_layer": {"criterion": "By our own criterion the layer is full once further molecules would each gain over 0.5 eV less than the first, on average. That is the least limit that we use.", "molecules": 1, "per_nm2": 0.9, "count_by_each_method_among_the_listed_coverages": {"r²SCAN+rVV10": 1, "rev-vdW-DF2": 1, "optB88-vdW": 1, "HSE06-D3(BJ)": 1, "ωB97M-V": 1}}, "values": [{"quantity": "the energy of adding the first molecule", "eV": {"r²SCAN+rVV10": -1.9, "rev-vdW-DF2": -1.76, "optB88-vdW": -2.03, "HSE06-D3(BJ)": -1.92, "ωB97M-V": -2.0}, "agreement": "The slab's 5 methods with dispersion agree on the sign, and span 0.27 eV, or 14% of r²SCAN+rVV10's value."}], "desorption": {"about": "Rates are by transition-state theory, from each named method's energies on r²SCAN+rVV10's structures, with a value for each temperature. The spread is the range of the methods' logarithms. rev-vdW-DF2 and optB88-vdW are close kin, so their agreement shows little. Gases are ideal, with their translation, rigid rotation, symmetry number and spin. Calculated vibrations are r²SCAN+rVV10's harmonic ones, of the whole molecule and of the surface's light atoms that it engages. A small imaginary one counts as real, and any under 50 cm⁻¹ is raised to that. Every site is taken to cover 0.2 nm², to match the calculated one, to ignore its neighbours and to trap each molecule that strikes it while it's empty. Desorption follows from that by detailed balance. “At once” marks a constant over kT/h, about 10¹³ s⁻¹, where this theory fails and no spread is given. Tunnelling, other conformers and a weakly bound molecule's free gliding are left out, so the spread isn't the whole error. These are single steps on an ideal face, and not rates of growth. The rates below, of a molecule alone and from the full layer, both take the vibrations of a lone molecule on the clean face.", "celsius": [150, 250, 350, 450], "log10_per_second_alone": {"r²SCAN+rVV10": [-1.0, 3.0, 5.7, 7.6], "rev-vdW-DF2": [0.7, 4.3, 6.8, 8.6], "optB88-vdW": [-2.5, 1.8, 4.7, 6.7], "HSE06-D3(BJ)": [-1.2, 2.9, 5.6, 7.5], "ωB97M-V": [-2.1, 2.1, 4.9, 6.9], "spread": [3.2, 2.5, 2.1, 1.9]}}, "structure": {"about": "The full layer as r²SCAN+rVV10 relaxed it, in Å, without the hydrogens on carbon. The vacuum lies along +z.", "cell_in_the_plane": [[10.36, 0.0], [-0.07, 10.7]], "molecules": ["Si 5.70 5.09 18.36; C 4.34 6.32 18.06; C 5.30 3.40 17.71; C 6.00 4.96 20.21; C 7.30 7.24 17.97; N 7.25 5.78 17.61; C 8.41 5.11 18.29"], "atoms_of_the_face_that_they_are_bonded_to": "Al 7.58 5.63 15.62"}, "notes_on_the_results": {"doubts": ["The layer that we call full hides 39% of the face, not counting the face's own groups, and has an opening 6.6 Å wide. One more molecule can be added, and only our criterion on its energy stops the layer there."]}, "run_times": ["search for a layer's packing with the learned potential PET-MAD and D3(BJ), 3 runs (125 to 169 atoms): 495 to 911 s each on 32 vCPUs (AMD EPYC).", "r²SCAN+rVV10 relaxation, with the learned potential PET-MAD choosing the steps, 2 runs (103 atoms): 18 to 78 s each on 16 vCPUs (AMD EPYC).", "r²SCAN+rVV10 single point, with a search for lower electronic states, 4 runs (103 to 147 atoms): 46 to 142 s each on 16 vCPUs (AMD EPYC, Intel Xeon).", "anneals by molecular dynamics, and relaxations with a learned potential, and not DFT, 2 runs (125 to 147 atoms): 135 to 149 s each on one shared H100.", "r²SCAN+rVV10 start of a relaxation, with the learned potential PET-MAD choosing the steps, 10 runs (125 to 147 atoms): 36 to 130 s each on 16 vCPUs (AMD EPYC, Intel Xeon).", "r²SCAN+rVV10 relaxation of a molecule in the DFT code, with the learned potential PET-MAD choosing the steps (22 atoms): 67 s on 8 vCPUs (AMD EPYC).", "r²SCAN+rVV10 single point of a molecule in the DFT code, with a search for lower electronic states (22 atoms): 70 s on 8 vCPUs (AMD EPYC).", "rev-vdW-DF2 single point, with a search for lower electronic states, 4 runs (103 to 147 atoms): 37 to 82 s each on 16 vCPUs (AMD EPYC, Intel Xeon).", "optB88-vdW single point, with a search for lower electronic states, 4 runs (103 to 147 atoms): 37 to 141 s each on 16 vCPUs (AMD EPYC, Intel Xeon).", "HSE06-D3(BJ) single point, with a search for lower electronic states, 4 runs (103 to 147 atoms): 170 to 374 s each on 16 vCPUs (AMD EPYC, Intel Xeon).", "ωB97M-V single point, with a search for lower electronic states, 4 runs (103 to 147 atoms): 665 to 1,413 s each on 16 vCPUs (Intel Xeon).", "rev-vdW-DF2 single point of a molecule in the DFT code, with a search for lower electronic states (22 atoms): 32 s on 8 vCPUs (AMD EPYC).", "optB88-vdW single point of a molecule in the DFT code, with a search for lower electronic states (22 atoms): 32 s on 8 vCPUs (AMD EPYC).", "HSE06-D3(BJ) single point of a molecule in the DFT code, with a search for lower electronic states (22 atoms): 30 s on 16 vCPUs (AMD EPYC).", "ωB97M-V single point of a molecule in the DFT code, with a search for lower electronic states (22 atoms): 63 s on 16 vCPUs (AMD EPYC)."]}